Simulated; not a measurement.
{"formula": "Ta8CN7", "space_group": "Fm-3m", "property": "relaxed structure and formation energy", "method": {"name": "r²SCAN", "program": "our DFT code", "known_error": "On compounds other than oxides and halides in our tests, it missed measured formation enthalpies by 0.06 eV per atom and volumes by 1.6% on average. Its competing phases and elements may have used one too. Put on one zero, their energies agreed within 0.13 meV per atom in nine of ten, but about one magnetic run in fifty ended in another state."}, "notes": ["A learned potential took the relaxation's first steps, and DFT finished it. No distortion of lower symmetry was looked for, except any that an order of spins or orbitals brings, so the crystal may be unstable against one.", "The values with spin–orbit coupling rest on a further run, with no atom moved. All the others leave it out. In our tests on six compounds, our DFT code and VASP differed by 0.01 eV per atom on average in the coupling's effect on the formation energy.", "The hull is built from a list of measured and predicted phases of these elements, in the same method. Most of those were relaxed by a learned potential and then loosely by DFT, which in a few left the potential's cell as it was.", "In our tests the cohesive energies of 22 transition metals missed by 0.4 eV per atom on average, and a compound carries its elements' errors in proportion.", "The states at the Fermi level are averaged over about 0.1 eV.", "A label such as Ta1 counts that element's sites, in the structure's order.", "The formation energy is relative to bcc Ta, graphite and N₂ molecules.", "Our list of phases has no other structure of this formula, so none was compared."], "structure": {"cell": {"a": 8.817}, "sites": [["Ta", "8c", 0.25, 0.25, 0.25], ["Ta", "24e", 0.2426, 0, 0], ["C", "4a", 0, 0, 0], ["N", "4b", 0.5, 0.5, 0.5], ["N", "24d", 0, 0.25, 0.25]], "relaxed_in": "r²SCAN", "before_relaxation": {"source": "an ordered model of a disordered alloy, made by putting other elements into a structure from the Materials Project or the Crystallography Open Database and relaxing it with the learned potential PET-OMat", "space_group": "Fm-3m", "cell": {"a": 8.869}, "sites": [["Ta", "8c", 0.25, 0.25, 0.25], ["Ta", "24e", 0.2409, 0, 0], ["C", "4a", 0, 0, 0], ["N", "4b", 0.5, 0.5, 0.5], ["N", "24d", 0, 0.25, 0.25]]}}, "values": {"formation_energy_eV_per_atom": -0.95, "energy_above_hull_meV_per_atom": 325, "cohesive_energy_eV_per_atom": 7.5, "band_gap_eV": 0.0, "states_at_fermi_level_per_eV_per_atom": 0.4, "unenhanced_sommerfeld_coefficient_mJ_per_K2_per_mol_of_atoms": 0.94, "density_g_per_cm3": 15.09, "volume_Å3_per_atom": 10.71, "magnetic_order": "none", "formation_energy_with_spin_orbit_eV_per_atom": -0.939, "band_gap_with_spin_orbit_eV": 0.0, "states_at_fermi_level_with_spin_orbit_per_eV_per_atom": 0.39, "dimensions_of_bonding": 3, "is_polar": false, "nearest_neighbours_Å": {"Ta–C": 2.14, "Ta–N": 2.2}, "neighbours": {"Ta1": "6 N at 2.20 Å and 12 Ta at 3.12 Å [TaN₆ octahedron]", "Ta2": "1 C at 2.14 Å, 5 N (4 at 2.21 and 1 at 2.27 Å) and 12 Ta (4 at 3.03, 4 at 3.12 and 4 at 3.21 Å) [TaCN₅ octahedron]", "C": "6 Ta at 2.14 Å", "N1": "6 Ta at 2.27 Å", "N2": "6 Ta (2 at 2.20 and 4 at 2.21 Å)"}, "lowest_mixture_of_other_formulas": [{"formula": "TaN", "space_group": "P-62m", "share_of_atoms": 0.875, "formation_energy_eV_per_atom": -1.359, "structure_is_from": "the Materials Project"}, {"formula": "TaC", "space_group": "Fm-3m", "share_of_atoms": 0.125, "formation_energy_eV_per_atom": -0.688, "structure_is_from": "the Materials Project"}], "energy_above_that_mixture_meV_per_atom": 325}, "notes_on_the_results": {"notes": ["No lower state came from starting with parallel spins."]}, "run_times": {"relaxation_and_ground_state": ["The learned potential PET-MAD, first guess at the structure, which DFT may not use (16 atoms): 15 s on 4 vCPUs (AMD EPYC).", "Our DFT code, r²SCAN single point, 5 runs (16 atoms): from 6 s (6×6×6 k-mesh, light settings) to 16 s (11×11×11 k-mesh) on 4 vCPUs (AMD EPYC), summing to 55 s.", "Our DFT code, r²SCAN relaxation (16 atoms, 6×6×6 k-mesh, 6 steps): 13 s on 4 vCPUs (AMD EPYC).", "Our DFT code, r²SCAN single point with band energies (16 atoms, 7×7×7 k-mesh, bands at 68 k-points): 4 s on 16 vCPUs (AMD EPYC).", "Our DFT code, r²SCAN single point with density of states (16 atoms, 5×5×5 k-mesh, 10×10×10 k-mesh for the density of states): 8 s on 4 vCPUs (AMD EPYC).", "Our DFT code, r²SCAN+SOC single point with density of states (16 atoms, 5×5×5 k-mesh, 10×10×10 k-mesh for the density of states): 13 s on 16 vCPUs (AMD EPYC).", "Together these used 11 vCPU-minutes."]}}